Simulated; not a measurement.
{"step": "CH3C(C)CH2* → CH3CC* + CH2*", "face": "Al₃Ta(110)", "about": "Part of a network of reactions for the thermal atomic layer deposition of Al3Ta on itself. The slab was cut from the crystal at rev-vdW-DF2's lattice (a = 3.846, c = 8.550 Å), and is 8.1 Å thick, with its lowest 57% of atoms held and Al outermost. In rev-vdW-DF2 it had the lowest surface energy of 23 endings of 9 low-index faces that aren't polar, each in its smallest cell, at chemical potentials midway between those of the film's equilibria with its two neighbouring solids. In rev-vdW-DF2's tests of this slab with Cl, CO and an adatom, a finer k-mesh than the energies' moved an energy of adsorption by up to 0.01 eV (0.7%), a wider cell (where the site was the same) by 0.01 eV (0.6%), and more held layers by 0.04 eV (2.3%), where the percentages are of those energies' mean size.", "method": "Plane-wave PAW DFT in our DFT code. rev-vdW-DF2 made the structures and vibrations, from starts that learned potentials proposed, and r²SCAN+rVV10, optB88-vdW and RPBE are single points on those structures. optB88-vdW is close kin to rev-vdW-DF2, so their agreement shows little, and RPBE has no dispersion, so it binds large fragments too weakly. A star marks what is adsorbed. Each fragment is alone in its cell on a clean face, where a film that grows is crowded and rough. Energies are electronic, with no zero-point energy unless they say so. The slab is Al66Ta18, with its lowest 48 atoms held, in a cell of 1.40 nm² by 25 Å, with a dipole correction. Its k-mesh is 2×2 shifted for structures and 3×3 for energies, which are extrapolated from a Gaussian smearing of 0.2 eV. Each energy had a search for lower electronic states. rev-vdW-DF2's also tested for a magnet, and the other methods have spin only where it found one. Wavenumbers are with the slab held still, so by the reduced mass the stretch of a bond to one of its atoms is too low, by up to about half where that atom is much the lighter. Reactants and products are each at their lowest found, and apart, from runs that aren't among those timed here. Atoms count as bonded within 1.22 times the sum of their covalent radii plus 0.1 Å, and hollows of different stacking aren't told apart.", "search": "The learned potential PET-MAD began 18 scans and 40 guesses with the bonds half made, and refined the lowest, which it also tried at 24 other places. Another learned potential climbed from 32 copies of the lowest tops. DFT tried 2 of the lowest paths, and a lower one may exist. Moves between sites and conformers are taken to be faster than the step. One calculator jumped between all these structures, which is the likely cause of any warning on its trajectory's energy.", "known_errors": ["Against 15 barriers of small molecules on Ru, Rh, Ir and NiAl, derived from measurements (three are those of functionals that match molecular beams, one of them RPBE), the mean absolute error was 0.41 eV (46% of the mean size) in rev-vdW-DF2, 0.50 (55%) in r²SCAN+rVV10, 0.35 (39%) in optB88-vdW and 0.16 (18%) in RPBE. On average rev-vdW-DF2 put the 7 from the gas 0.56 eV (77%) too low, the 5 splittings on the surface 0.29 eV (31%) too low and the 3 recombinations 0.28 eV (22%) too high. In rev-vdW-DF2, 29 differences between them of over 0.2 eV (0.87 on average) were 58% off, and 86% had the right sign. So rev-vdW-DF2 missed our pass mark (0.2 eV and 25%, with differences under 50% off and 85% right in sign). RPBE met it. Trends between faces are barely tested. No measured case had a halogen, a precursor or a large ligand, or was on Mo or a silicide.", "A random 162 steps were searched again on PET-MAD alone, about three times as hard and from another seed. In rev-vdW-DF2 its top was over 0.1 eV lower (about 14% of a typical barrier) in 24, and that much higher in 11. Only 10 of the lower ones were converged saddles that lead to the products, and those were at most 0.5 eV lower.", "As a test of the program alone, VASP made r²SCAN+rVV10 single points on the same structures for 1099 steps of smaller fragments without spin. Its barriers differed from our DFT code's by a mean 0.004 eV (0.6% of their mean size), and by at most 0.03."], "outcome": "The top is a saddle that was converged on DFT's forces, with a negative curvature along its mode. DFT relaxations from its two sides gave the structures before and after it. Those could stop at 0.05 eV/Å, so either may be a shelf and no true minimum.", "top_above_the_reactants_eV": {"rev-vdW-DF2": 1.23, "r²SCAN+rVV10": 1.18, "optB88-vdW": 1.21, "RPBE": 1.12, "range": "0.11 eV, 9% of their mean size (0.05 eV without RPBE)"}, "reaction_energy_eV": {"rev-vdW-DF2": 0.5, "r²SCAN+rVV10": 0.48, "optB88-vdW": 0.47, "RPBE": 0.28, "range": "0.22 eV, 51% of their mean size (0.03 eV without RPBE)", "signs": "agree"}, "rates": {"about": "By transition-state theory, at kT/h over the highest in free energy of the top and the two sides, with no tunnelling, diffusion or count of equivalent paths. Where two fragments meet, a constant is per site, and is to be multiplied by both coverages. The adsorbate's atoms vibrate harmonically on a rigid slab, with imaginary modes and those under 50 cm⁻¹ raised to that, which understates the entropy of what is loosely bound.", "°C": [200, 300, 400], "forward": {"rev-vdW-DF2_zero_point_change_to_the_top_eV": -0.08, "rev-vdW-DF2_prefactor_over_the_top_at_300_°C_per_s": "2.3e+13", "log10_rate_constant_per_s": {"rev-vdW-DF2": [1.0, 3.3, 4.8], "r²SCAN+rVV10": [1.6, 3.7, 5.2], "optB88-vdW": [1.3, 3.5, 5.0], "RPBE": [2.2, 4.2, 5.7], "range": [1.2, 0.9, 0.9], "range_without_RPBE": [0.6, 0.4, 0.4]}}, "backward": {"rev-vdW-DF2_zero_point_change_to_the_top_eV": 0.0, "rev-vdW-DF2_prefactor_over_the_top_at_300_°C_per_s": "4.6e+12", "log10_rate_constant_per_s": {"rev-vdW-DF2": [4.9, 6.2, 7.2], "r²SCAN+rVV10": [5.2, 6.5, 7.5], "optB88-vdW": [4.8, 6.2, 7.1], "RPBE": [3.7, 5.3, 6.4], "range": [1.5, 1.2, 1.1], "range_without_RPBE": [0.4, 0.3, 0.4]}}}, "in_rev-vdW-DF2": {"apart": {"CH3C(C)CH2*": "C to 2 Al and 1 Ta; C to 1 Al", "CH2*": "C to 2 Al", "CH3CC*": "C to 2 Al and 1 Ta; C to 2 Al"}, "along_the_path": {"before": {"eV_against_the_top_on_the_structures_mesh": -0.96, "parting_C2–C3_Å": 1.41, "bonded": "C to 2 Al and 1 Ta; C to 1 Al (×2)"}, "top": {"eV_against_the_top_on_the_structures_mesh": 0.0, "parting_C2–C3_Å": 2.21, "bonded": "C to 2 Al and 1 Ta; C to 1 Al; C to 2 Al"}, "after": {"eV_against_the_top_on_the_structures_mesh": -0.72, "parting_C2–C3_Å": 3.21, "bonded": "C to 2 Al and 1 Ta; C to 2 Al (×2)"}}, "at_the_top": {"bonds_to_the_slab_Å": {"C1–Al(s)": [2.0, 2.11], "C1–Ta(s)": [2.22], "C2–Al(s)": [2.07], "C3–Al(s)": [2.05, 2.07]}, "own_bonds_Å": {"C1–C2": 1.32, "C3–H4": 1.1, "C3–H5": 1.1, "C2–C6": 1.48, "C6–H7": 1.1, "C6–H8": 1.1, "C6–H9": 1.1}, "bader_charge_e": "not given, as its basins were doubtful", "work_function_eV": {"clean": 4.01, "with_it": 3.77}, "d_band_centre_of_the_bonded_atoms_when_clean_eV": 0.47, "largest_move_of_a_slab_atom_Å": 0.3, "wavenumbers_cm-1": "285i 75 156 172 180 279 338 349 466 488 537 588 759 812 928 991 1012 1299 1346 1409 1419 1602 2923 2944 2985 2996 3028", "structure_Å": "C1 0.00 0.00 0.79; C2 -0.61 0.61 1.79; C3 -2.82 0.59 1.69; H4 -2.92 -0.42 2.11; H5 -2.93 1.36 2.46; C6 -0.35 1.24 3.10; H7 0.73 1.27 3.30; H8 -0.76 2.26 3.15; H9 -0.84 0.66 3.91; Ta(s) -0.03 -1.07 -1.16; Al(s) -1.64 1.11 0.07; Al(s) 1.55 1.03 0.04; Al(s) -4.19 0.92 0.20"}}, "run_times": ["a search for a fragment's poses with the learned potential PET-MAD (93 atoms): 751 s on 16 vCPUs (AMD EPYC).", "a search for a step's saddles with the learned potential PET-MAD (93 atoms): 720 s on 16 vCPUs (AMD EPYC).", "rev-vdW-DF2 search for a saddle and its ends in our DFT code, with the learned potential PET-MAD choosing the steps (93 atoms): 950 s on 16 vCPUs (Intel Xeon).", "rev-vdW-DF2 relaxation of a slab in our DFT code (84 atoms): 35 s on 16 vCPUs (AMD EPYC).", "rev-vdW-DF2 single point on a slab in our DFT code, with a search for lower electronic states, 3 runs (84 to 93 atoms): 18 to 932 s each on 16 vCPUs (AMD EPYC, Intel Xeon).", "r²SCAN+rVV10 single point on a slab in our DFT code, with a search for lower electronic states, 2 runs (84 to 93 atoms): 126 to 265 s each on 16 vCPUs (AMD EPYC, Intel Xeon).", "optB88-vdW single point on a slab in our DFT code, with a search for lower electronic states, 2 runs (84 to 93 atoms): 29 to 60 s each on 16 vCPUs (AMD EPYC).", "RPBE single point on a slab in our DFT code, with a search for lower electronic states, 2 runs (84 to 93 atoms): 28 to 49 s each on 16 vCPUs (AMD EPYC).", "searches for saddles and their ends with a learned potential, and not DFT (93 atoms): 7 s on one shared H100.", "rev-vdW-DF2 force constants of an adsorbate by finite differences in our DFT code, 2 runs (93 atoms): 747 to 1,139 s each on 16 vCPUs (AMD EPYC, Intel Xeon)."]}